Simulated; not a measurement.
{"formula": "Na2BaNp2O7", "space_group": "I4/mmm", "property": "refractive index and optical absorption", "method": {"name": "r²SCAN by independent particles, moved to HSE06's gap, without excitons, local fields, phonons or spin–orbit coupling", "program": "dft", "known_error": "In our test on PbTe, whose gap spin–orbit coupling nearly closes, this method falsely made it a solar cell of 28% efficiency."}, "notes": ["Spin–orbit coupling, which is left out, splits a partly filled f shell, and may change the gap and this spectrum markedly.", "The onsets share the error of HSE06's gap. We have no test on such magnets, and in our tests on four magnetic dioxides of actinides HSE06 missed the measured gap by 0.3 eV on average.", "The remaining notes are on the crystal's structure and ground state.", "A partly filled 5f shell has several states in r²SCAN, and a calculation can end in one that is up to 0.1 eV per atom above the lowest, with another gap and another ranking of the magnetic orders.", "The ground state's moments on neptunium are the spins alone, without the orbital moments that spin–orbit coupling brings. The real moments on neptunium, and their order, may be quite different, or they may vanish.", "r²SCAN puts the filled 5f levels of neptunium too high and the empty ones too low, so the real gap may be much wider than r²SCAN's, as it was by 1.5 to 2 eV in our tests of three dioxides.", "With spin–orbit coupling a gap in r²SCAN is usually too narrow, so it needn't be nearer the real one than the gap without.", "r²SCAN can choose the wrong magnetic order, or give one to a crystal that really has none."], "caution": "Some of these results are doubtful; see the notes after them.", "values": {"refractive_index_at_long_wavelengths": 2.0, "electronic_permittivity": 4.0, "refractive_index_at_589_nm": 2.07, "refractive_index_at_589_nm_by_polarisation": {"across c": 2.09, "along c": 2.05}, "birefringence_at_long_wavelengths": 0.027, "birefringence_at_589_nm": 0.06, "abbe_number": null, "onset_of_direct_absorption_at_1_per_μm_eV": 2.97, "onset_above_band_gap_eV": 0.5, "onset_of_direct_absorption_at_10_per_μm_eV": 3.23, "direct_absorption_at_589_nm_per_μm": 0, "efficiency_of_an_ideal_solar_cell_0.5_μm_thick_by_direct_absorption_percent": 3.9}, "structure": {"cell": {"a": 4.376, "c": 19.525}, "sites": [["Na", "4d", 0, 0.5, 0.25], ["Ba", "2a", 0, 0, 0], ["Np", "4e", 0, 0, 0.39], ["O", "2b", 0, 0, 0.5], ["O", "4e", 0, 0, 0.2885], ["O", "8g", 0, 0.5, 0.1006]], "relaxed_in": "r²SCAN", "starting_structure": "a calculated one from the Alexandria database"}, "ground_state": {"method": "r²SCAN", "program": "dft", "energy_above_hull_meV_per_atom": 47, "magnetic_order": "antiferromagnetic"}, "notes_on_the_results": {"notes": ["Spin–orbit coupling takes much of r²SCAN's gap, so this spectrum, which lacks it, may be far from the real one.", "Every transition is moved up by 2.11 eV, which makes the least direct gap 2.97 eV, as in HSE06. The band gap in HSE06 is 2.47 eV, and without phonons nothing is absorbed between the two.", "The transition across r²SCAN's least direct gap, at Γ, is weak: its Kane energy 2|p|²/m is 0.03 eV, as a mean over polarisations (0.05 across c and 0.00 along c). No transition at that point up to 3.0 eV higher has a mean Kane energy of 1 eV.", "Some polarisation reaches 1 per μm at 2.97 eV, and at 3.56 eV all of them do, a spread of 0.59 eV. By axis, it is first reached at 2.97 eV across c and 3.21 eV along c.", "Up to 10 eV, the mean ε₂, smoothed by 0.1 eV, has peaks of 1.2 at 3.3 eV, 1.1 at 4.4 eV, 4.2 at 7.6 eV and 4.2 at 8.7 eV.", "The mean index rises by 0.0743 from 656 to 486 nm, for an Abbe number of 14.4, which doesn't count, since with phonons the crystal would absorb some of that light across its indirect gap.", "Sunlight (AM1.5G) offers 6.5 mA/cm² above the band gap of 2.47 eV, of which a film 500 nm thick on a mirror, with no reflection at its front, absorbs 2.0 by direct transitions. With only the radiative loss of a perfect absorber with that gap, a film's efficiency would be 3.9%. With so indirect a gap a real film also absorbs with a phonon's help, as silicon does, and could be far more efficient. That is as uncertain as the absorption near the edge.", "The shift exceeds the gap that it corrects, so the strength of the absorption near the edge is uncertain. Where that absorption is strong, the index is uncertain too, even at long wavelengths. In a magnet one shift for all transitions is crude, and those within an ion's own shell, which colour many such crystals, are missing. Its magnetic order, with its orbitals, has less symmetry than the given structure, and so adds to any difference between polarisations. Domains, or warmth, would average that part out. With Np, spin–orbit coupling could lower the edge by anything from almost nothing to about 1.2 eV, and no value from this spectrum is corrected for that. If p, d or f levels of Np form a band edge, spin–orbit coupling mixes them, which can brighten a weak or forbidden transition, though not one that parity forbids, and can shrink the spread between polarisations. r²SCAN misplaces the f levels of Np, so the transitions from or to them are unreliable.", "The order of its spins splits polarisations that the given structure makes alike, so the spread of the onsets is unsure, and the birefringence may owe something to that order.", "The remaining notes are on the crystal's structure and ground state.", "A distortion to a lower symmetry strains the crystal by up to 0.7% and shifts atoms by up to 0.03 Å, which is averaged out in the structure that is given."]}, "run_times": {"this_property": ["HSE06 single point with band energies, 2 runs (12 atoms, 45 k-points, bands at 5 k-points, spin-polarised): 6.3 to 8.3 min each on 16 vCPUs (Intel Xeon).", "PBEsol+U single point, 2 runs (12 atoms, 20 k-points, spin-polarised): 20 to 22 s each on 4 vCPUs (Intel Xeon).", "PBEsol+U search for the lowest filling of the orbitals (12 atoms, 20 k-points, spin-polarised, light settings): 71 s on 4 vCPUs (Intel Xeon).", "r²SCAN single point with independent-particle optics, 2 runs (12 atoms, 200 k-points, spin-polarised): 78 s (1 k-point for the optics, 46 empty bands) and 9.8 min (69 empty bands, k·p interpolation between the k-points) on 16 vCPUs (Intel Xeon).", "Together these used 7.0 vCPU-hours."]}}